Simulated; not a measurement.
{"film": "amorphous In–Ga–Zn oxide (In:Ga:Zn = 1:3:2)", "defect": "an oxygen vacancy", "method": "Plane-wave PAW DFT in VASP 6.6.1, with the potentials In_d, Ga_d_GW, Zn, O and H, at 450 eV, in a periodic amorphous cell of about 72 metal atoms, made self-consistent at the one k-point (¼, ¼, ¼). Each run begins with a rough one in PBEsol, which in a charged cell gives a BRMIX warning, as it starts from neutral atoms. Every run is a single point at a structure that r²SCAN relaxed in our DFT code, in a cell that a learned potential had quenched. A defect's structure is a minimum from a search about one site. It needn't be the lowest there, nor its charge the stable one. The cell has one defect for about 100 O, and a uniform background cancels any charge. Its O are matched to the perfect film's by the least movement, which also names any vacant site, and a distance from the defect is from the nearest of that site and its H. r²SCAN and LAK are meta-GGAs, and HSE06 is a screened hybrid. A quadrupole coupling, as NMR sees it, is C_Q = eQV_zz/h, where V_zz is the largest principal value in size of the electric field gradient at the nucleus, with the atoms at rest and no spin. η is that tensor's asymmetry, from 0 to 1, and near 1 the sign of C_Q means little. Q is 2.85783 for ²H, −25.58 for ¹⁷O, 772 for ¹¹⁵In, 107 for ⁷¹Ga and 122 for ⁶⁷Zn, in mb (Pyykkö, Mol. Phys. 116, 1328, 2018), the last good to 8%. The cores are frozen, so their polarisation is left out. The atoms described are any H, any hydroxyl's O, the nearest metal to any H on metal and, where electrons are trapped, the nearby metal or pair of metals whose spheres gain most s electrons in r²SCAN. Beside an H, those must also match the metals that hold the electrons in our DFT code. If that leaves no O or no metal, the most changed one is added, which is that within 4 Å whose 1s level the defect moves most, up or down. In, Ga and Zn count as bonded to O within 2.65, 2.35 and 2.5 Å, and to H within 2.45, 2.2 and 2.25, and H to O within 1.3.", "film's_making": "The film is modelled by 8 cubic, periodic and stoichiometric cells of 168 atoms, with no surface and no hydrogen of their own. A learned potential cooled each from a melt, at 10 K/ps from 1,900 to 700 K, at no pressure. r²SCAN relaxed the cells to zero pressure, though a cube keeps a shear stress of about 1 GPa, and aged them: it put a vacancy (neutral, and +2) or a proton at each O, or a hydride beside each metal atom, relaxed, undid that and relaxed again, and kept any form that was over 0.04 eV lower with no O–O or metal–metal bond. A wider search can still find lower ones. A sputtered or ALD film isn't made so, and its structure may differ.", "known_errors": "Against PySCF's r²SCAN with all electrons in 11 small molecules, the gradients at In, Ga and Zn were on average 10 to 12% too small with the usual potentials, and 2 to 4% with semicore ones, which free the next s and p shells. With either they were about 4% too small at O, and 3% too large at H. In four cells of amorphous InGaZnO₄, semicore potentials raised In's by 10%, Ga's by 9% and Zn's by 4%. No value here is corrected for that. In five defects' cells with the usual potentials, a cutoff of 600 eV or four k-points moved an element's in r²SCAN by under 1% on average. No larger cell was tried, and no second code has repeated a film.", "lab_check": "Against seven measured couplings of Zn, Ga and O in crystalline oxides and hydroxides, r²SCAN's median miss was 20%, which misses our bar of 15%, LAK's 20% and HSE06's 18%. r²SCAN's were 20 to 26% too small at three Ga, 43% at the one Zn, and up to 17% too large at three O. With semicore potentials, which we tried afterwards, its median miss was 18%. We found none at In or H, or in a film.", "series": "Quadrupole couplings: oxygen vacancies in amorphous In–Ga–Zn oxide (In:Ga:Zn = 1:3:2)", "cell": {"name": "cell 4, site 130", "atoms_with_no_defect": "In12 Ga36 Zn24 O96", "side_Å": 12.92, "film's_density_g/cm³": 5.48}, "charge": "+2", "metals_about_the_vacant_site_in_the_perfect_film": "InGaZn", "atoms_within_4_Å_of_the_defect_or_described_below,_by_their_numbers_in_this_cell,_xyz_in_Å": "the vacant site: 0.00 0.00 0.00; In 9: -1.23 -1.76 1.06; Zn 70: 0.43 2.33 -0.46; O 110: -0.54 -2.26 -0.86; O 100: -1.41 2.45 0.37; O 140: 0.98 -2.10 1.69; O 105: -2.01 -0.19 2.23; Ga 22: 2.50 -1.04 1.77; Ga 40: 1.01 -2.28 -2.14; O 85: 1.04 -0.64 -3.06; O 74: 2.32 -2.22 -0.80; O 130: 0.22 2.34 -2.35; O 135: 1.07 2.92 1.28; In 3: -0.60 0.69 -3.24; O 145: 3.33 -0.01 0.50; Zn 68: -2.64 1.51 1.60; O 147: 1.99 0.17 3.09; O 157: -2.11 -0.66 -2.95; O 131: 2.65 2.58 -0.98", "about_this_form": ["The film doesn't go back once this defect is undone, so its changes include a lasting rearrangement."], "nuclei": [{"nucleus": "¹⁷O of atom 74", "is": "the most changed O within 4 Å", "neighbours_(and_how_many_O_each_metal_has)": "Ga at 1.82 Å (4 O), Ga at 1.87 Å (5 O), Zn at 2.01 Å (5 O)", "from_the_defect_Å": 3.31, "in_the_perfect_film": "Ga at 1.88 Å (4 O), Ga at 1.91 Å (4 O), Ga at 2.10 Å (5 O), Zn at 2.13 Å (5 O)", "moved_from_there_Å": 0.53, "in_the_perfect_film_in_r²SCAN": {"C_Q_MHz": 3.56, "η": 0.36}, "C_Q_MHz": {"r²SCAN": 5.72, "LAK": 5.3, "HSE06": 5.9}, "η": {"r²SCAN": 0.4, "LAK": 0.41, "HSE06": 0.41}}, {"nucleus": "⁶⁷Zn of atom 70", "is": "the most changed metal within 4 Å", "neighbours": "O at 1.90, 1.94, 2.02, 2.30 and 2.39 Å; nearest metal In at 2.80 Å", "from_the_defect_Å": 2.41, "in_the_perfect_film": "O at 1.90, 1.97, 2.02 and 2.07 Å; nearest metal In at 2.89 Å", "moved_from_there_Å": 0.58, "in_the_perfect_film_in_r²SCAN": {"C_Q_MHz": 18.6, "η": 0.54}, "C_Q_MHz": {"r²SCAN": 43.1, "LAK": 43.9, "HSE06": 43.3}, "η": {"r²SCAN": 0.67, "LAK": 0.65, "HSE06": 0.71}}], "other_atoms_within_4_Å": {"columns": "the atom (and its neighbours), its distance from the defect in Å, C_Q in MHz in the perfect film in r²SCAN, the same here in r²SCAN, LAK and HSE06, and η here in r²SCAN", "rows": ["In 9 (5 O, was 6 O) 2.40 -221 -151 -148 -160 0.85", "O 110 (InGa2) 2.48 5.43 6.71 6.43 6.88 0.56", "O 100 (InZn3) 2.85 -2.39 -1.75 1.60 -1.81 0.94", "O 140 (InGa2Zn) 2.87 -2.98 -3.02 -2.82 -3.16 0.81", "O 105 (InGaZn) 3.00 5.12 6.23 5.80 6.43 0.34", "Ga 22 (4 O, was 5 O) 3.23 -16.9 15.8 15.8 16.2 0.84", "Ga 40 (5 O, was 4 O) 3.29 -9.2 12.5 12.6 12.8 0.43", "O 85 (InGa2) 3.30 5.68 5.87 5.40 6.13 0.17", "O 130 (InGaZn2) 3.32 -2.42 -2.52 -2.27 -2.77 0.86", "O 135 (In3Zn) 3.36 2.53 -3.38 -3.07 -3.57 0.58", "In 3 (4 O, was 5 O) 3.36 -276 -264 -261 -282 0.75", "O 145 (Ga3, was InGa2) 3.36 -5.05 5.67 5.20 5.89 0.92", "Zn 68 (4 O) 3.43 24.4 28.0 28.6 28.5 0.21", "O 147 (InGa2) 3.68 5.00 5.89 5.35 6.15 0.33", "O 157 (InGaZn) 3.69 5.00 5.50 5.07 5.71 0.46", "O 131 (InGa2Zn, was InGa2) 3.83 5.37 -3.82 -3.65 -3.94 0.79"]}, "run_times": ["r²SCAN ground state, with core levels and field gradients, in VASP, 2 runs (167 to 168 atoms): 667 to 820 s each on 16 vCPUs (Intel Xeon).", "LAK ground state, with core levels and field gradients, in VASP (167 atoms): 727 s on 16 vCPUs (Intel Xeon).", "HSE06 ground state, with core levels and field gradients, in VASP (167 atoms): 4,326 s on 16 vCPUs (AMD EPYC)."]}